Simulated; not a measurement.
{"step": "Ir(cyclo[CH2CH2CHCHCH2CHCHCH])(MeCp)* → Ir(MeCp)* + cyclo[CH2CH2CHCHCH2CHCHCH]*", "abbreviations": {"MeCp": "methylcyclopentadienyl, C6H7"}, "face": "Ir(100)", "about": "Part of a network of reactions for the thermal atomic layer deposition of Ir on itself. The slab was cut from the crystal at rev-vdW-DF2's lattice (a = 3.859 Å), and is 7.7 Å thick, with its lowest 60% of atoms held. In rev-vdW-DF2 its surface energy is 22% above that of the lowest face that was tried, (111). In rev-vdW-DF2's tests of this slab with Cl, CO and an adatom, a finer k-mesh than the energies' moved an energy of adsorption by up to 0.009 eV (0.5%), a wider cell (where the site was the same) by 0.02 eV (0.9%), and more held layers by 0.06 eV (3.3%), where the percentages are of those energies' mean size. This face is as it was cut. A real clean Ir(100) takes on a denser, nearly hexagonal top layer, which many adsorbates undo, and which wasn't calculated.", "method": "Plane-wave PAW DFT in our DFT code. rev-vdW-DF2 made the structures and vibrations, from starts that learned potentials proposed, and r²SCAN+rVV10, optB88-vdW and RPBE are single points on those structures. optB88-vdW is close kin to rev-vdW-DF2, so their agreement shows little, and RPBE has no dispersion, so it binds large fragments too weakly. A star marks what is adsorbed. Each fragment is alone in its cell on a clean face, where a film that grows is crowded and rough. Energies are electronic, with no zero-point energy unless they say so. The slab is Ir125, with its lowest 75 atoms held, in a cell of 1.86 nm² by 27.5 Å, with a dipole correction. Its k-mesh is 2×2 shifted for structures and 3×3 shifted for energies, which are extrapolated from a Gaussian smearing of 0.2 eV. Each energy had a search for lower electronic states. rev-vdW-DF2's also tested for a magnet, and the other methods have spin only where it found one. Wavenumbers are with the slab held still, so by the reduced mass the stretch of a bond to one of its atoms is too low, by up to about half where that atom is much the lighter. Reactants and products are each at their lowest found, and apart, from runs that aren't among those timed here. Atoms count as bonded within 1.22 times the sum of their covalent radii plus 0.1 Å, and hollows of different stacking aren't told apart.", "search": "The learned potential PET-MAD began 64 scans, and refined the lowest. Another learned potential climbed from 32 copies of the lowest tops. DFT tried 1 of the lowest paths, and a lower one may exist. Moves between sites and conformers are taken to be faster than the step. One calculator jumped between all these structures, which is the likely cause of any warning on its trajectory's energy.", "known_errors": ["Against 15 barriers of small molecules on Ru, Rh, Ir and NiAl, derived from measurements (three are those of functionals that match molecular beams, one of them RPBE), the mean absolute error was 0.41 eV (46% of the mean size) in rev-vdW-DF2, 0.50 (55%) in r²SCAN+rVV10, 0.35 (39%) in optB88-vdW and 0.16 (18%) in RPBE. On average rev-vdW-DF2 put the 7 from the gas 0.56 eV (77%) too low, the 5 splittings on the surface 0.29 eV (31%) too low and the 3 recombinations 0.28 eV (22%) too high. In rev-vdW-DF2, 29 differences between them of over 0.2 eV (0.87 on average) were 58% off, and 86% had the right sign. So rev-vdW-DF2 missed our pass mark (0.2 eV and 25%, with differences under 50% off and 85% right in sign). RPBE met it. Trends between faces are barely tested. No measured case had a halogen, a precursor or a large ligand, or was on Mo or a silicide.", "In all 26 whole reactions that were checked against tabulated enthalpies (of metal halides, carbonyls and RuO₄), all four methods put the way from the gaseous precursor to the film too far uphill, by a mean 1.6 to 1.9 eV a molecule (47% to 57% of the mean size). Their spread doesn't show this error, and how it's shared among the steps is unknown.", "A random 162 steps were searched again on PET-MAD alone, about three times as hard and from another seed. In rev-vdW-DF2 its top was over 0.1 eV lower (about 14% of a typical barrier) in 24, and that much higher in 11. Only 10 of the lower ones were converged saddles that lead to the products, and those were at most 0.5 eV lower.", "As a test of the program alone, VASP made r²SCAN+rVV10 single points on the same structures for 1099 steps of smaller fragments without spin. Its barriers differed from our DFT code's by a mean 0.004 eV (0.6% of their mean size), and by at most 0.03."], "outcome": "The top is a saddle that was converged on DFT's forces, with a negative curvature along its mode. DFT relaxations from its two sides gave the structures before and after it. Those could stop at 0.05 eV/Å, so either may be a shelf and no true minimum. It's the highest point of a path of several stages, not all of which DFT followed.", "top_above_the_reactants_eV": {"rev-vdW-DF2": 1.07, "r²SCAN+rVV10": 1.18, "optB88-vdW": 1.04, "RPBE": 1.12, "range": "0.14 eV, 13% of their mean size (0.14 eV without RPBE)"}, "reaction_energy_eV": {"rev-vdW-DF2": -0.85, "r²SCAN+rVV10": -0.81, "optB88-vdW": -0.97, "RPBE": -1.74, "range": "0.93 eV, 85% of their mean size (0.16 eV without RPBE)", "signs": "agree"}, "rates": {"about": "By transition-state theory, at kT/h over the highest in free energy of the top and the two sides, with no tunnelling, diffusion or count of equivalent paths. Where two fragments meet, a constant is per site, and is to be multiplied by both coverages. The adsorbate's atoms vibrate harmonically on a rigid slab, with imaginary modes and those under 50 cm⁻¹ raised to that, which understates the entropy of what is loosely bound.", "°C": [200, 300, 400], "forward": {"rev-vdW-DF2_zero_point_change_to_the_top_eV": -0.01, "rev-vdW-DF2_prefactor_over_the_top_at_300_°C_per_s": "4.3e+12", "log10_rate_constant_per_s": {"rev-vdW-DF2": [1.4, 3.4, 4.8], "r²SCAN+rVV10": [0.2, 2.4, 3.9], "optB88-vdW": [1.7, 3.6, 5.0], "RPBE": [0.8, 2.9, 4.4], "range": [1.5, 1.2, 1.1], "range_without_RPBE": [1.5, 1.2, 1.1]}}, "backward": {"rev-vdW-DF2_zero_point_change_to_the_top_eV": -0.14, "rev-vdW-DF2_prefactor_over_the_top_at_300_°C_per_s": "9.2e+10", "log10_rate_constant_per_s": {"rev-vdW-DF2": [-8.0, -4.7, -2.3], "r²SCAN+rVV10": [-8.8, -5.3, -2.9], "optB88-vdW": [-9.0, -5.5, -3.1], "RPBE": [-18.1, -13.0, -9.4], "range": [10.1, 8.3, 7.1], "range_without_RPBE": [1.0, 0.8, 0.8]}}}, "in_rev-vdW-DF2": {"apart": {"Ir(cyclo[CH2CH2CHCHCH2CHCHCH])(MeCp)*": "Ir to 4 Ir; C to 1 Ir (×8)", "Ir(MeCp)*": "Ir to 4 Ir", "cyclo[CH2CH2CHCHCH2CHCHCH]*": "C to 1 Ir (×5)"}, "along_the_path": {"before": {"eV_against_the_top_on_the_structures_mesh": -1.06, "parting_Ir1–C32_Å": 2.1, "bonded": "Ir to 4 Ir; C to 1 Ir (×8)"}, "top": {"eV_against_the_top_on_the_structures_mesh": 0.0, "parting_Ir1–C32_Å": 3.02, "bonded": "Ir to 4 Ir; C to 1 Ir (×7); C to 2 Ir"}, "after": {"eV_against_the_top_on_the_structures_mesh": -0.95, "parting_Ir1–C32_Å": 3.84, "bonded": "Ir to 4 Ir; C to 1 Ir (×9)"}}, "at_the_top": {"bonds_to_the_slab_Å": {"Ir1–Ir(s)": [2.45, 2.48, 2.67, 2.68], "C6–Ir(s)": [2.14], "C7–Ir(s)": [2.17], "C11–Ir(s)": [2.22], "C13–Ir(s)": [2.14], "C15–Ir(s)": [2.16], "C17–Ir(s)": [2.39, 2.46], "C22–Ir(s)": [2.2], "C24–Ir(s)": [2.12]}, "own_bonds_Å": {"C2–C6": 1.52, "C6–C7": 1.51, "Ir1–C9": 2.04, "C7–C9": 1.5, "C9–C11": 1.5, "C6–C13": 1.52, "C11–C13": 1.5, "C15–C17": 1.47, "C17–C19": 1.52, "C19–C22": 1.52, "C22–C24": 1.5, "C24–C26": 1.52, "C26–C29": 1.54, "C15–C32": 1.43, "C29–C32": 1.5}, "bader_charge_e": -0.43, "bader_charges_e": {"Ir1": 0.04, "C2": 0.03, "C6": -0.07, "C7": -0.09, "C9": -0.13, "C11": -0.09, "C13": -0.1, "C15": -0.1, "C17": -0.15, "C19": 0.06, "C22": -0.1, "C24": -0.11, "C26": 0.05, "C29": 0.05, "C32": -0.05}, "work_function_eV": {"clean": 5.81, "with_it": 4.49}, "d_band_centre_of_the_bonded_atoms_when_clean_eV": -2.03, "largest_move_of_a_slab_atom_Å": 0.2, "wavenumbers_cm-1": "112i 80 92 117 123 135 140 152 200 204 208 220 241 242 276 295 306 317 353 365 404 406 466 492 503 544 564 594 627 641 681 687 729 734 759 791 800 829 839 852 858 884 890 896 918 929 933 944 974 980 989 996 1006 1021 1058 1063 1120 1144 1150 1168 1176 1191 1197 1199 1231 1239 1248 1256 1280 1300 1309 1326 1341 1350 1365 1388 1399 1403 1421 1428 1435 2674 2851 2857 2869 2876 2890 2898 2912 2915 2915 2952 2968 2982 2989 3018 3020 3040 3103", "structure_Å": "Ir1 0.00 0.00 1.67; C2 -4.74 1.63 3.14; H3 -5.79 1.34 3.15; H4 -4.69 2.72 2.99; H5 -4.32 1.40 4.13; C6 -3.94 0.91 2.07; C7 -2.47 1.25 2.18; H8 -2.25 2.20 2.68; C9 -1.77 0.02 2.68; H10 -1.47 0.00 3.75; C11 -2.61 -1.13 2.20; H12 -2.50 -2.10 2.68; C13 -4.01 -0.61 2.03; H14 -4.78 -1.07 2.65; C15 3.71 -1.66 2.21; H16 3.55 -2.75 2.24; C17 5.12 -1.27 2.05; H18 5.74 -2.17 2.22; C19 5.73 -0.04 2.72; H20 5.38 0.00 3.77; H21 6.81 -0.24 2.78; C22 5.56 1.33 2.09; H23 6.24 2.06 2.56; C24 4.17 1.91 2.03; H25 4.29 3.02 2.00; C26 3.09 1.68 3.07; H27 3.34 2.32 3.94; H28 2.16 2.10 2.65; C29 2.76 0.29 3.65; H30 1.81 0.41 4.20; H31 3.52 0.05 4.42; C32 2.63 -0.94 2.81; H33 1.79 -1.60 3.07; Ir(s) -1.73 -1.38 0.17; Ir(s) -1.70 1.43 0.17; Ir(s) 1.10 -1.45 0.03; Ir(s) 1.09 1.50 0.03; Ir(s) -4.39 1.40 0.05; Ir(s) -4.41 -1.31 0.04; Ir(s) 3.77 -1.34 0.08; Ir(s) 6.52 -1.34 0.03; Ir(s) 6.45 1.41 0.08; Ir(s) 3.76 1.44 0.01"}}, "notes": ["Whatever has over nine atoms other than H is in a wider cell than the rest. Each energy is taken against its own cell's clean slab."], "doubts": ["Some of these results are doubtful; see the notes after them."], "notes_on_the_results": {"doubts": ["Ir(cyclo[CH2CH2CHCHCH2CHCHCH])(MeCp)* has a ring that lies on the slab, and holds its Ir by only one carbon, so it's well on the way to splitting."]}, "run_times": ["a search for a fragment's poses with the learned potential PET-MAD (158 atoms): 1,733 s on 16 vCPUs (Intel Xeon).", "a search for a step's saddles with the learned potential PET-MAD (158 atoms): 10,352 s on 16 vCPUs (Intel Xeon).", "rev-vdW-DF2 search for a saddle and its ends in our DFT code, with the learned potential PET-MAD choosing the steps (158 atoms): 4,112 s on 16 vCPUs (Intel Xeon).", "rev-vdW-DF2 relaxation of a slab in our DFT code (125 atoms): 186 s on 16 vCPUs (Intel Xeon).", "a run of our DFT code that needed more memory, 2 runs (125 to 158 atoms): 365 to 527 s each on 16 vCPUs (Intel Xeon).", "rev-vdW-DF2 single point on a slab in our DFT code, with a search for lower electronic states, 2 runs (125 to 158 atoms): 603 to 1,316 s each on 32 vCPUs (AMD EPYC, Intel Xeon).", "r²SCAN+rVV10 single point on a slab in our DFT code, with a search for lower electronic states, 2 runs (125 to 158 atoms): 524 to 774 s each on 16 vCPUs (AMD EPYC, Intel Xeon).", "optB88-vdW single point on a slab in our DFT code, with a search for lower electronic states, 2 runs (125 to 158 atoms): 178 to 245 s each on 16 vCPUs (AMD EPYC, Intel Xeon).", "RPBE single point on a slab in our DFT code, with a search for lower electronic states, 2 runs (125 to 158 atoms): 165 to 199 s each on 16 vCPUs (AMD EPYC, Intel Xeon).", "rev-vdW-DF2 single point on a slab in our DFT code, with a search for lower electronic states (125 atoms): 92 s on 16 vCPUs (AMD EPYC).", "searches for saddles and their ends with a learned potential, and not DFT (158 atoms): 54 s on one shared H100.", "rev-vdW-DF2 force constants of an adsorbate by finite differences in our DFT code, 6 runs (158 atoms): 1,636 to 3,513 s each on 16 vCPUs (AMD EPYC, Intel Xeon)."]}